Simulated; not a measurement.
{"formula": "V2Ni9As", "space_group": "P4/mmm", "property": "electric field gradients and quadrupole couplings", "method": {"name": "r²SCAN", "program": "our DFT code", "known_error": "In our tests on 74 crystals, none a known magnet or with a U, 83 quadrupole couplings lay typically 10% from the measured ones, but small ones can be far off, and in four salts with nearly degenerate d orbitals Fe's Mössbauer splittings were mostly 1.6 to 3 times too large."}, "notes": ["The gradients are for atoms at rest. Vzz is the tensor's principal value of largest size. A coupling is the size of eQVzz/h, for the isotope's tabulated quadrupole moment Q (Stone, IAEA, INDC(NDS)-0833, 2021). A site's number counts its element's sites in the structure's order.", "The gradient at Ni1, Ni2, Ni3 and Ni4 is less sure than the known error says. In our repeats of gradients over 0.3 × 10²¹ V/m² that passed our other checks, our DFT code's and VASP's sizes differed by over a quarter at 17 of 48 sites of Ni and 12 of 44 of Ir, against 4% of all others.", "The gradients are those of the magnetic state, whose order, uneven filling of the orbitals or slight distortion can give a site a gradient or an asymmetry that the structure's symmetry forbids. Where it makes a site's atoms differ, the largest is given. An NQR line leaves out the hyperfine field of that order, which would split it.", "The remaining notes are on the crystal's structure and ground state.", "r²SCAN can give a metal moments that are too large, or that the real one lacks, and can choose the wrong order."], "caution": "Some of these results are doubtful; see the notes after them.", "structure": {"cell": {"a": 3.521, "c": 10.678}, "sites": [["V", "2g", 0, 0, 0.3327], ["Ni", "1c", 0.5, 0.5, 0], ["Ni", "2e", 0, 0.5, 0.5], ["Ni", "2h", 0.5, 0.5, 0.3364], ["Ni", "4i", 0, 0.5, 0.1732], ["As", "1a", 0, 0, 0]], "relaxed_in": "r²SCAN", "starting_structure": "a calculated one from the Alexandria database"}, "values": {"sites": {"V": {"Vzz_1e21_V_per_m2": 1.3, "asymmetry": 0.0, "isotope": "51V", "quadrupole_coupling_size_MHz": 1.63, "highest_NQR_line_MHz": 0.35}, "Ni1": {"Vzz_1e21_V_per_m2": -5.52, "asymmetry": 0.0, "isotope": "61Ni", "quadrupole_coupling_size_MHz": 21.6, "highest_NQR_line_MHz": 10.8}, "Ni2": {"Vzz_1e21_V_per_m2": -3.1, "asymmetry": 0.06, "isotope": "61Ni", "quadrupole_coupling_size_MHz": 12.2, "highest_NQR_line_MHz": 6.08}, "Ni3": {"Vzz_1e21_V_per_m2": -3.41, "asymmetry": 0.0, "isotope": "61Ni", "quadrupole_coupling_size_MHz": 13.3, "highest_NQR_line_MHz": 6.67}, "Ni4": {"Vzz_1e21_V_per_m2": -4.86, "asymmetry": 0.31, "isotope": "61Ni", "quadrupole_coupling_size_MHz": 19.0, "highest_NQR_line_MHz": 9.68}, "As": {"Vzz_1e21_V_per_m2": 3.67, "asymmetry": 0.0, "Vzz_axis": "along c", "isotope": "75As", "quadrupole_coupling_size_MHz": 27.6, "highest_NQR_line_MHz": 13.8}}}, "ground_state": {"method": "r²SCAN", "program": "our DFT code", "energy_above_hull_meV_per_atom": 52, "magnetic_order": "ferromagnetic", "kind_of_order_is_decided_in_this_method": false}, "notes_on_the_results": {"notes": ["By Löwdin's projections, As's p orbital along the axis of Vzz holds 1.30 electrons, and the two across it 1.31 each on average. These counts move charge from anions to cations, so they compare only between sites with like neighbours, and to about 0.03 electron. In our tests an imbalance of under 0.2 electron followed the gradient poorly.", "At V, Ni1, Ni2, Ni3 and Ni4, a coarser mesh of k-points may change the gradient by up to a quarter, or by 0.04 × 10²¹ V/m² where it is small.", "The remaining notes are on the crystal's structure and ground state.", "The magnetic order is undecided, since the lowest states are too close to rank with confidence."]}, "run_times": {"this_property": ["Our DFT code, r²SCAN single point with electric field gradients, 2 runs (12 atoms, spin-polarised): 52 s (726 k-points) and 2.3 min (1,352 k-points) on 16 vCPUs (Intel Xeon).", "Our DFT code, r²SCAN single point (12 atoms, 784 k-points, spin-polarised): 93 s on 16 vCPUs (Intel Xeon).", "Together these used 75 vCPU-minutes."]}}